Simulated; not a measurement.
{"formula": "Sc3Ni8Bi", "space_group": "P3m1", "property": "orbital make-up of the electronic states", "method": {"name": "r²SCAN, with Löwdin's projections of the states", "program": "our DFT code", "known_error": "In our tests on 61 crystals, our DFT code and VASP agreed within 0.05 eV on a centre and 1 point on a share nine times in ten, but another choice of orbitals often changes a share by 10 to 60% of itself, and typically moves a centre by 0.1 eV, or by 0.3 for an early metal's d and 0.7 for a metal's p."}, "notes": ["Our DFT code projects the states on free atoms' orbitals, made orthogonal by Löwdin's method, and our own script averages over energy, so counts and shares are approximate.", "A shell's centre is the mean energy of the middle 80% of its filled states, over all its element's atoms, and its marks are the means around their 10% and 90% points. Its count includes its share of the bonds, so a formally empty shell has one too.", "Energies are from the Fermi level, and states are counted down to −12 eV, or −17 for Sc 3d, Bi 6s and Bi 6p. A shell may have gaps between its marks, so its centre is a mean and needn't be a level. Weight in a distant band can pull a mark far out, and the centre too.", "Densities of states are of both spins, and are converged to about 5%, except beside narrow peaks and in dips. Those at the Fermi level are averaged over about 0.1 eV, so beside a steep edge they take in its tail.", "The rest of the states lies in shells that aren't named, such as most elements' outer s, or in no orbital, as between the atoms. Most metals' empty p shells aren't projected on, so their neighbours' counts and shares take in part of that weight.", "The d shell of Sc is wide enough to take in part of the neighbours' states, so its weight in the filled states and at the Fermi level can be too high.", "These states are calculated without spin–orbit coupling, which would split Bi 6p."], "caution": "The crystal's structure or ground state is in some doubt; see the notes after the results.", "values": {"filled_shells": {"Sc 3d": {"electrons_per_atom": 1.9, "centre_eV": -2.42, "lower_mark_eV": -4.8, "upper_mark_eV": -0.5}, "Ni 3d": {"electrons_per_atom": 8.9, "centre_eV": -2.01, "lower_mark_eV": -3.5, "upper_mark_eV": -0.7}, "Bi 6s": {"electrons_per_atom": 1.7, "centre_eV": -12.03, "lower_mark_eV": -12.7, "upper_mark_eV": -5.5}, "Bi 6p": {"electrons_per_atom": 3.7, "centre_eV": -4.5, "lower_mark_eV": -6.7, "upper_mark_eV": -1.1}}, "states_at_the_fermi_level_per_eV_per_atom": 0.65, "mean_states_per_eV_per_atom_in_ranges_from_the_fermi_level": {"−1.5 to 0 eV": 1.59, "−0.3 to 0 eV": 0.77, "0 to 0.3 eV": 0.78, "0 to 1.5 eV": 0.78}, "shares_at_the_fermi_level_percent": {"Ni 3d": 63, "Sc 3d": 16, "Bi 6p": 5, "the rest": 16}, "states_at_the_fermi_level_per_eV_per_atom_of_its_element": {"Sc 3d": 0.41, "Ni 3d": 0.62, "Bi 6s": 0.025, "Bi 6p": 0.42}}, "structure": {"cell": {"a": 4.891, "c": 7.981}, "sites": [["Sc", "1a", 0, 0, 0], ["Sc", "1a", 0, 0, 0.3763], ["Sc", "1b", "1/3", "2/3", 0.513], ["Ni", "1c", "2/3", "1/3", 0.432], ["Ni", "1c", "2/3", "1/3", 0.938], ["Ni", "3d", 0.4999, 0.5001, 0.1934], ["Ni", "3d", 0.8334, 0.1666, 0.6775], ["Bi", "1b", "1/3", "2/3", 0.8836]], "relaxed_in": "r²SCAN", "starting_structure": "a calculated one from the Alexandria database"}, "ground_state": {"method": "r²SCAN", "program": "our DFT code", "energy_above_hull_meV_per_atom": 105, "magnetic_order": "antiferromagnetic", "kind_of_order_is_decided_in_this_method": false}, "notes_on_the_results": {"notes": ["Within 1.5 eV of the Fermi level the density of states, per eV and atom and averaged over about 0.1 eV, is highest (2.37) at −1.20 eV. Within 1.5 eV of the Fermi level it is lowest (0.28) at +0.55 eV.", "The remaining notes are on the crystal's structure and ground state.", "The magnetic order is undecided, since the lowest states are too close to rank with confidence. DFT often gives a metal weak moments that the real one lacks, so this one's may not be real."]}, "run_times": {"this_property": ["Our DFT code, r²SCAN single point with density of states (24 atoms, 243 k-points, 1,280-point k-mesh for the density of states, spin-polarised): 6.8 min on 16 vCPUs (Intel Xeon)."]}}